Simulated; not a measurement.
{"series": "A vacancy on O's site in monoclinic ZrO2, at 4e (0.4302, 0.1654, 0.6567), at each charge, as a scatterer of heat", "what_changes": "the charge", "about": "These values are gathered from the members' own records, and the series may have further members that aren't given here. A pair of members is compared in the methods that have both. The methods disagree on it if two put it in opposite orders, each by more than any stated margin, and it's otherwise too close to tell if one is within that margin. Signs are counted likewise. A percentage is null where the mean size is within the margin. Agreement between methods doesn't show that they're right.", "quantities": [{"quantity": "the thermal resistivity that 1e20 defects per cm³ add at 300 K, in m K/kW", "methods_and_checks": ["Each value is from VASP's force constants in that method, our T-matrix for one defect, and phono3py's Boltzmann equation, with our own sum over the three lowest branches. HSE06 and PBEsol take part of their force constants from r²SCAN, so the three aren't independent. Scattering by free carriers is left out, and for dopants that give them the measured added resistivity is typically four times r²SCAN's. For other impurities r²SCAN's is typically off by a factor of 1.6, either way. Both missed our pass mark of 1.5. Defects nearly always lower the conductivity, so the tally of signs says little here."], "members": [{"member": "a charge of +2", "r²SCAN": 17.0, "HSE06": 16.8, "PBEsol": 16.2}, {"member": "a charge of 0", "r²SCAN": 10.6, "HSE06": 10.0, "PBEsol": 10.4}], "agreement": {"all methods": {"on_each_member's_sign": {"agree": 2, "disagree": 0}, "on_each_pair's_order": {"agree": 1, "disagree": 0}}, "HSE06 against r²SCAN": {"on_each_member's_sign": {"agree": 2, "disagree": 0}, "on_each_pair's_order": {"agree": 1, "disagree": 0}, "mean_difference": -0.4, "mean_absolute_difference_as_percent_of_the_mean_size": 2.9, "mean_absolute_difference_in_changes_between_members_as_percent_of_their_mean_size": 6.3}, "PBEsol against r²SCAN": {"on_each_member's_sign": {"agree": 2, "disagree": 0}, "on_each_pair's_order": {"agree": 1, "disagree": 0}, "mean_difference": -0.5, "mean_absolute_difference_as_percent_of_the_mean_size": 3.6, "mean_absolute_difference_in_changes_between_members_as_percent_of_their_mean_size": 9.4}}}, {"quantity": "the fall in the conductivity, as a mean over directions, at 300 K with 1e20 defects per cm³, in per cent", "methods_and_checks": ["Each value is from VASP's force constants in that method, our T-matrix for one defect, and phono3py's Boltzmann equation, with our own sum over the three lowest branches. HSE06 and PBEsol take part of their force constants from r²SCAN, so the three aren't independent. Scattering by free carriers is left out, and for dopants that give them the measured added resistivity is typically four times r²SCAN's. For other impurities r²SCAN's is typically off by a factor of 1.6, either way. Both missed our pass mark of 1.5. Defects nearly always lower the conductivity, so the tally of signs says little here."], "members": [{"member": "a charge of +2", "r²SCAN": 15.6, "HSE06": 15.2, "PBEsol": 15.0}, {"member": "a charge of 0", "r²SCAN": 10.3, "HSE06": 9.7, "PBEsol": 10.1}], "agreement": {"margin": 1.0, "all methods": {"on_each_member's_sign": {"agree": 2, "disagree": 0}, "on_each_pair's_order": {"agree": 1, "disagree": 0}}, "HSE06 against r²SCAN": {"on_each_member's_sign": {"agree": 2, "disagree": 0}, "on_each_pair's_order": {"agree": 1, "disagree": 0}, "mean_difference": -0.5, "mean_absolute_difference_as_percent_of_the_mean_size": 3.9, "mean_absolute_difference_in_changes_between_members_as_percent_of_their_mean_size": 3.8}, "PBEsol against r²SCAN": {"on_each_member's_sign": {"agree": 2, "disagree": 0}, "on_each_pair's_order": {"agree": 1, "disagree": 0}, "mean_difference": -0.4, "mean_absolute_difference_as_percent_of_the_mean_size": 3.1, "mean_absolute_difference_in_changes_between_members_as_percent_of_their_mean_size": 7.5}}}]}